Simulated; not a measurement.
{"series": "Permittivity and gap: a (100) superlattice of rutile TiO₂ and SiO₂, stress-free", "what_changes": "the number of planes of each", "about": "These values are gathered from the members' own records, and the series may have further members that aren't given here. A pair of members is compared in the methods that have both. The methods disagree on it if two put it in opposite orders, each by more than any stated margin, and it's otherwise too close to tell if one is within that margin. Signs are counted likewise. A percentage is null where the mean size is within the margin. Agreement between methods doesn't show that they're right.", "quantities": [{"quantity": "1000 over the mean static permittivity", "methods_and_checks": [{"for": ["TiO₂ alone"], "about": "DFT in VASP at 0 K, in small ordered cells, from structures that the learned potential PET-MAD proposed. Each functional has its own relaxations. A ferroelectric cell's permittivity is that of one frozen domain. So a dopant or strain that makes it more polar can lower it here, and yet raise it at room temperature, by bringing the Curie point nearer. No such permittivity has a check against measurements. Of the checks against measurements that bear on such cells, r²SCAN+rVV10 passed 1 and missed 2, as the members' records say. Undoped rutile TiO₂ is much too soft here. Its permittivity in r²SCAN+rVV10 is about 270 along a and 440 along c, against a measured 90 and 167 at room temperature, and 115 and 251 at 4 K (Samara and Peercy). So it probably turns polar too readily with strain or dopants. In PBEsol even the stress-free crystal distorts, by its vibration at (½, ½, ¼), which the real one doesn't."}, {"for": ["7 and 1", "5 and 1", "3 and 1", "2 and 1", "1 and 1", "2 and 2", "3 and 3", "1 and 3"], "about": "DFT in VASP at 0 K, in small ordered cells, from structures that the learned potential PET-MAD proposed. Each functional has its own relaxations. A ferroelectric cell's permittivity is that of one frozen domain. So a dopant or strain that makes it more polar can lower it here, and yet raise it at room temperature, by bringing the Curie point nearer. No such permittivity has a check against measurements. Of the checks against measurements that bear on such cells, r²SCAN+rVV10 passed 1 and missed 2, as the members' records say. None was of a superlattice. Undoped rutile TiO₂ is much too soft here. Its permittivity in r²SCAN+rVV10 is about 270 along a and 440 along c, against a measured 90 and 167 at room temperature, and 115 and 251 at 4 K (Samara and Peercy). So it probably turns polar too readily with strain or dopants. In PBEsol even the stress-free crystal distorts, by its vibration at (½, ½, ¼), which the real one doesn't."}], "members": [{"member": "TiO₂ alone", "note": "Its own record lists a doubt.", "r²SCAN+rVV10": 3.1, "PBEsol": 2.1, "LDA": 4.1}, {"member": "7 and 1", "r²SCAN+rVV10": 8.2, "PBEsol": 5.7, "LDA": 9.0}, {"member": "5 and 1", "r²SCAN+rVV10": 9.7, "PBEsol": 6.9, "LDA": 10.4}, {"member": "3 and 1", "r²SCAN+rVV10": 12.1, "PBEsol": 8.6, "LDA": 12.6}, {"member": "2 and 1", "r²SCAN+rVV10": 20.5, "PBEsol": 17.3, "LDA": 20.1}, {"member": "1 and 1", "r²SCAN+rVV10": 16.8, "PBEsol": 6.3, "LDA": 11.7}, {"member": "2 and 2", "note": "By formal charges, its ions' shifts give a polarisation in µC/cm² of 5.7 in r²SCAN+rVV10, 6.5 in PBEsol and 5.5 in the LDA.", "r²SCAN+rVV10": 26.2, "PBEsol": 21.8, "LDA": 25.5}, {"member": "3 and 3", "r²SCAN+rVV10": 23.3, "PBEsol": 18.4, "LDA": 22.9}, {"member": "1 and 3", "r²SCAN+rVV10": 30.5, "PBEsol": 15.4, "LDA": 23.6}], "agreement": {"margin": 0.4, "all methods": {"on_each_member's_sign": {"agree": 9, "disagree": 0}, "on_each_pair's_order": {"agree": 31, "disagree": 5}}, "PBEsol against r²SCAN+rVV10": {"on_each_member's_sign": {"agree": 9, "disagree": 0}, "on_each_pair's_order": {"agree": 31, "disagree": 5}, "mean_difference": -5.32, "mean_absolute_difference_as_percent_of_the_mean_size": 31.8, "mean_absolute_difference_in_changes_between_members_as_percent_of_their_mean_size": 43.1}, "LDA against r²SCAN+rVV10": {"on_each_member's_sign": {"agree": 9, "disagree": 0}, "on_each_pair's_order": {"agree": 34, "disagree": 2}, "mean_difference": -1.17, "mean_absolute_difference_as_percent_of_the_mean_size": 11.0, "mean_absolute_difference_in_changes_between_members_as_percent_of_their_mean_size": 26.6}}}, {"quantity": "the gap, in eV", "methods_and_checks": [{"for": ["TiO₂ alone"], "about": "DFT in VASP at 0 K, in small ordered cells, from structures that the learned potential PET-MAD proposed. Each functional has its own relaxations, but for the hybrids and any G₀W₀, which are on the r²SCAN+rVV10 structures. Of the checks against measurements that bear on such cells, HSE06 passed 1 and missed none, as the members' records say."}, {"for": ["7 and 1", "5 and 1", "3 and 1", "2 and 1", "1 and 1", "2 and 2", "3 and 3", "1 and 3"], "about": "DFT in VASP at 0 K, in small ordered cells, from structures that the learned potential PET-MAD proposed. Each functional has its own relaxations, but for the hybrids and any G₀W₀, which are on the r²SCAN+rVV10 structures. Of the checks against measurements that bear on such cells, HSE06 passed 1 and missed none, as the members' records say. None was of a superlattice."}], "members": [{"member": "TiO₂ alone", "note": "Its own record lists a doubt.", "r²SCAN+rVV10": 2.21, "PBEsol": 1.87, "LDA": 1.84, "HSE06": 3.4, "dielectric-dependent hybrid": 3.0, "G₀W₀": 3.56}, {"member": "7 and 1", "r²SCAN+rVV10": 2.04, "PBEsol": 1.67, "LDA": 1.65, "HSE06": 3.26, "dielectric-dependent hybrid": 2.94}, {"member": "5 and 1", "r²SCAN+rVV10": 2.01, "PBEsol": 1.63, "LDA": 1.6, "HSE06": 3.22, "dielectric-dependent hybrid": 2.94}, {"member": "3 and 1", "r²SCAN+rVV10": 1.89, "PBEsol": 1.5, "LDA": 1.48, "HSE06": 3.11, "dielectric-dependent hybrid": 2.9}, {"member": "2 and 1", "r²SCAN+rVV10": 2.07, "PBEsol": 1.7, "LDA": 1.65, "HSE06": 3.29, "dielectric-dependent hybrid": 3.2}, {"member": "1 and 1", "r²SCAN+rVV10": 1.48, "PBEsol": 1.08, "LDA": 1.04, "HSE06": 2.7, "dielectric-dependent hybrid": 2.73}, {"member": "2 and 2", "r²SCAN+rVV10": 2.04, "PBEsol": 1.66, "LDA": 1.63, "HSE06": 3.27, "dielectric-dependent hybrid": 3.34}, {"member": "3 and 3", "r²SCAN+rVV10": 1.86, "PBEsol": 1.46, "LDA": 1.44, "HSE06": 3.1, "dielectric-dependent hybrid": 3.14}, {"member": "1 and 3", "r²SCAN+rVV10": 1.58, "PBEsol": 1.19, "LDA": 1.16, "HSE06": 2.82, "dielectric-dependent hybrid": 3.25}], "agreement": {"margin": 0.02, "all methods": {"on_each_member's_sign": {"agree": 9, "disagree": 0}, "on_each_pair's_order": {"agree": 20, "disagree": 13, "too_close_to_tell": 3}}, "PBEsol against r²SCAN+rVV10": {"on_each_member's_sign": {"agree": 9, "disagree": 0}, "on_each_pair's_order": {"agree": 35, "disagree": 0, "too_close_to_tell": 1}, "mean_difference": -0.38, "mean_absolute_difference_as_percent_of_the_mean_size": 19.9, "mean_absolute_difference_in_changes_between_members_as_percent_of_their_mean_size": 7.8}, "LDA against r²SCAN+rVV10": {"on_each_member's_sign": {"agree": 9, "disagree": 0}, "on_each_pair's_order": {"agree": 33, "disagree": 0, "too_close_to_tell": 3}, "mean_difference": -0.41, "mean_absolute_difference_as_percent_of_the_mean_size": 21.5, "mean_absolute_difference_in_changes_between_members_as_percent_of_their_mean_size": 8.2}, "HSE06 against r²SCAN+rVV10": {"on_each_member's_sign": {"agree": 9, "disagree": 0}, "on_each_pair's_order": {"agree": 33, "disagree": 0, "too_close_to_tell": 3}, "mean_difference": 1.22, "mean_absolute_difference_as_percent_of_the_mean_size": 64.0, "mean_absolute_difference_in_changes_between_members_as_percent_of_their_mean_size": 6.3}, "dielectric-dependent hybrid against r²SCAN+rVV10": {"on_each_member's_sign": {"agree": 9, "disagree": 0}, "on_each_pair's_order": {"agree": 21, "disagree": 13, "too_close_to_tell": 2}, "mean_difference": 1.14, "mean_absolute_difference_as_percent_of_the_mean_size": 59.7, "mean_absolute_difference_in_changes_between_members_as_percent_of_their_mean_size": 115.5}}}, {"quantity": "1000 over the static permittivity normal to the layers", "methods_and_checks": ["DFT in VASP at 0 K, in small ordered cells, from structures that the learned potential PET-MAD proposed. Each functional has its own relaxations. A ferroelectric cell's permittivity is that of one frozen domain. So a dopant or strain that makes it more polar can lower it here, and yet raise it at room temperature, by bringing the Curie point nearer. No such permittivity has a check against measurements. Of the checks against measurements that bear on such cells, r²SCAN+rVV10 passed 1 and missed 2, as the members' records say. None was of a superlattice. Undoped rutile TiO₂ is much too soft here. Its permittivity in r²SCAN+rVV10 is about 270 along a and 440 along c, against a measured 90 and 167 at room temperature, and 115 and 251 at 4 K (Samara and Peercy). So it probably turns polar too readily with strain or dopants. In PBEsol even the stress-free crystal distorts, by its vibration at (½, ½, ¼), which the real one doesn't."], "members": [{"member": "7 and 1", "r²SCAN+rVV10": 12.8, "PBEsol": 11.9, "LDA": 14.6}, {"member": "5 and 1", "r²SCAN+rVV10": 15.7, "PBEsol": 14.7, "LDA": 17.6}, {"member": "3 and 1", "r²SCAN+rVV10": 21.3, "PBEsol": 20.4, "LDA": 23.5}, {"member": "2 and 1", "r²SCAN+rVV10": 31.7, "PBEsol": 31.0, "LDA": 33.5}, {"member": "1 and 1", "r²SCAN+rVV10": 38.1, "PBEsol": 36.6, "LDA": 40.0}, {"member": "2 and 2", "note": "By formal charges, its ions' shifts give a polarisation in µC/cm² of 5.7 in r²SCAN+rVV10, 6.5 in PBEsol and 5.5 in the LDA.", "r²SCAN+rVV10": 46.1, "PBEsol": 44.8, "LDA": 47.5}, {"member": "3 and 3", "r²SCAN+rVV10": 43.6, "PBEsol": 41.9, "LDA": 45.2}, {"member": "1 and 3", "r²SCAN+rVV10": 63.4, "PBEsol": 61.1, "LDA": 65.1}], "agreement": {"margin": 0.6, "all methods": {"on_each_member's_sign": {"agree": 8, "disagree": 0}, "on_each_pair's_order": {"agree": 28, "disagree": 0}}, "PBEsol against r²SCAN+rVV10": {"on_each_member's_sign": {"agree": 8, "disagree": 0}, "on_each_pair's_order": {"agree": 28, "disagree": 0}, "mean_difference": -1.29, "mean_absolute_difference_as_percent_of_the_mean_size": 3.8, "mean_absolute_difference_in_changes_between_members_as_percent_of_their_mean_size": 3.0}, "LDA against r²SCAN+rVV10": {"on_each_member's_sign": {"agree": 8, "disagree": 0}, "on_each_pair's_order": {"agree": 28, "disagree": 0}, "mean_difference": 1.79, "mean_absolute_difference_as_percent_of_the_mean_size": 5.2, "mean_absolute_difference_in_changes_between_members_as_percent_of_their_mean_size": 1.3}}}, {"quantity": "the permittivity between fields of ±1 MV/cm normal to the layers", "methods_and_checks": ["DFT in VASP at 0 K, in small ordered cells, from structures that the learned potential PET-MAD proposed. Each functional has its own relaxations. Of the checks against measurements that bear on such cells, r²SCAN+rVV10 passed none and missed 1, as the members' records say. None was of a superlattice."], "members": [{"member": "7 and 1", "r²SCAN+rVV10": 77.6, "PBEsol": 83.3, "LDA": 68.1}, {"member": "5 and 1", "r²SCAN+rVV10": 63.7, "PBEsol": 67.5, "LDA": 56.7}, {"member": "3 and 1", "r²SCAN+rVV10": 47.0, "PBEsol": 49.0, "LDA": 42.5}, {"member": "2 and 1", "r²SCAN+rVV10": 31.5, "PBEsol": 32.1, "LDA": 29.8}, {"member": "1 and 1", "r²SCAN+rVV10": 26.2, "PBEsol": 27.3, "LDA": 25.0}, {"member": "2 and 2", "r²SCAN+rVV10": 21.7, "PBEsol": 22.3, "LDA": 21.0}, {"member": "3 and 3", "r²SCAN+rVV10": 22.9, "PBEsol": 23.9, "LDA": 22.1}, {"member": "1 and 3", "r²SCAN+rVV10": 15.8, "PBEsol": 16.4, "LDA": 15.3}], "agreement": {"margin": 2.0, "all methods": {"on_each_member's_sign": {"agree": 8, "disagree": 0}, "on_each_pair's_order": {"agree": 27, "disagree": 0, "too_close_to_tell": 1}}, "PBEsol against r²SCAN+rVV10": {"on_each_member's_sign": {"agree": 8, "disagree": 0}, "on_each_pair's_order": {"agree": 27, "disagree": 0, "too_close_to_tell": 1}, "mean_difference": 1.93, "mean_absolute_difference_as_percent_of_the_mean_size": 5.0, "mean_absolute_difference_in_changes_between_members_as_percent_of_their_mean_size": 7.8}, "LDA against r²SCAN+rVV10": {"on_each_member's_sign": {"agree": 8, "disagree": 0}, "on_each_pair's_order": {"agree": 27, "disagree": 0, "too_close_to_tell": 1}, "mean_difference": -3.24, "mean_absolute_difference_as_percent_of_the_mean_size": 8.5, "mean_absolute_difference_in_changes_between_members_as_percent_of_their_mean_size": 14.7}}}]}